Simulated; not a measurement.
{"formula": "CuSe2", "space_group": "Pa-3", "property": "barrier to an atom's migration", "of": {"atom": "Cu", "mechanism": "vacancy", "path": "the easiest"}, "method": {"name": "r²SCAN in a supercell, on paths from nudged elastic bands in the learned potential PET-MAD", "program": "The DFT code, with UPET 0.3.1 and ASE 3.30 for the paths", "known_error": "For vacancies in eight pure metals in our tests, plain r²SCAN missed measured barriers by 0.12 eV on average."}, "notes": ["The barrier is the least energy, above the lowest form of one isolated vacancy, at which the hops that were found join into an endless path. The energy to make the vacancy, its binding to other defects, and zero-point motion are left out.", "The supercell has 48 atoms and repeats every 10.6 Å, with the crystal's lattice held. The vacancy is neutral, since the crystal is a metal.", "The potential's own values and the size corrections come from structures that the learned potential PET-MAD relaxed and DFT didn't. The potential was trained on r²SCAN.", "Each energy has its own size correction, for the strain between the defect and its periodic copies, which the potential finds in a cell of 192 atoms.", "Fixed settings of the search for hops, unless a run says otherwise: BFGS relaxes the defect's forms to 0.015 eV/Å or for 150 steps, whichever comes first. A band starts with 5 to 9 images between its ends, and has springs of 1 eV/Å² and the improved tangent. FIRE moves it to 0.3 eV/Å or for 25 steps, and then, with its top image climbing and looser limits for the others, to 0.04 eV/Å or for 80 steps. A band that passes a resting place is split there. A top image that hasn't settled is then moved on its own, by BFGS. A hop is given up if its ends relax to other places, if over 0.12 eV/Å is left on its top image, or if an atom jumps over 2.2 Å between images. In a larger cell BFGS relaxes each form and saddle to 0.01 eV/Å or for 110 steps, with a saddle kept from moving along its band. Any band still running 120 minutes into the search is stopped, and so is any relaxation at 180 minutes.", "Fixed settings of DFT's correction of a hop: it takes up to 10 quasi-Newton steps, which start from the potential's force constants and move no atom over 0.2 Å. They end once the next is predicted to change the energy by under 0.02 eV, or 0.06 after the last that is allowed, and that change is added. A saddle whose first forces reach 0.15 eV/Å (rms) is also tested by a step off it.", "The remaining notes are on the crystal's structure and ground state.", "The measured crystal that matches it was made under high pressure, and may be only metastable at normal pressure.", "A real form can lie above another if it is made at high pressure or temperature. DFT can also misrank two forms, as r²SCAN puts rutile above anatase, and hcp Co above bcc."], "caution": "Some of these results are doubtful; see the notes after them.", "structure": {"cell": {"a": 6.132}, "sites": [["Cu", "4a", 0, 0, 0], ["Se", "8c", 0.39, 0.39, 0.39]], "relaxed_in": "r²SCAN", "starting_structure": "a measured one from the Crystallography Open Database"}, "values": {"barrier_eV": 1.12, "path_crosses_the_crystal": "in all three directions", "hops_calculated_in_DFT": [{"between": "two Cu sites", "length_Å": 4.34, "direction": "along ⟨110⟩", "saddle_above_the_lowest_form_eV": 1.12}], "neighbours_of_the_moving_atom": {"at_the_limiting_saddle": "4 Se at 2.25 to 2.45 Å, 1 more Se at 3.08 Å and 2 Cu at 3.27 to 3.70 Å", "nearest_other_atom_there": "Se at 3.60 Å", "nearest_Se_there_had_they_not_moved": "1.94 to 2.35 Å", "nearest_Se_when_it_is_on_its_lattice_site": "6 at 2.57 Å"}, "size_correction_in_the_barrier_eV": -0.06, "by_the_learned_potential_alone": {"barrier_eV": 1.2, "energies_along_the_limiting_hop_without_size_correction_eV": [0.0, 0.2, 0.54, 0.82, 1.09, 1.25, 1.11, 0.86, 0.49, 0.17, 0.0], "limiting_hop_bows_by_Å": 0.6}}, "ground_state": {"method": "r²SCAN", "program": "dft", "energy_above_hull_meV_per_atom": 6, "magnetic_order": "none"}, "notes_on_the_results": {"notes": ["For the vacancy, DFT's energy is that of a structure which the potential relaxed and DFT didn't, since DFT's forces on it were already small.", "On the potential's vacancy and saddle, r²SCAN found forces of 0.06 eV/Å (rms). Relaxing the saddle in r²SCAN moved atoms by up to 0.07 Å. That took 1 step for the saddle.", "In the supercell the potential has 1.25 eV for the saddle that limits its own easiest path, and on the same structures, with no atom moved, a second potential, PET-OMat, has 1.24 eV.", "The search follows a limited number of forms and hops, and can miss a lower path. Of 2 candidate hops, 1 was followed to a saddle.", "The remaining notes are on the crystal's structure and ground state.", "The crystal lies 6 meV per atom above another structure of this formula, a measured one (COD 4105298) in space group Pnnm."]}, "run_times": {"this_property": ["The learned potential PET-MAD, relaxations and nudged elastic bands for a vacancy's hops (47 atoms, at least 1 path, minima and saddles relaxed again with 191 atoms): 56 s on 16 vCPUs (AMD EPYC).", "The learned potential PET-MAD, finite-difference Hessian to precondition DFT's steps, 2 runs (47 atoms): 40 to 41 s each on 4 vCPUs (AMD EPYC).", "r²SCAN single point, 3 runs (47 atoms, 4×4×4 k-mesh): 78 s to 11 min each on 16 vCPUs (Intel Xeon), summing to 16 min.", "Together these used 4.6 vCPU-hours."]}}